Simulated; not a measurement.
{"formula": "ScPd8Bi2", "space_group": "C2/m", "property": "plasma frequency and Fermi velocity", "method": {"name": "r²SCAN", "program": "The DFT code and BoltzTraP2 26.3.1", "known_error": "In our tests on 28 metals, its plasma frequencies missed the measured ones by 13% in the median and were mostly too high, most of all in the magnets Fe and FeSn, at 1.7 and 2.6 times the measured."}, "notes": ["The sums over the Fermi surface are at 300 K, without spin–orbit coupling. The plasma frequency is Drude's, unscreened. All electrons are taken to have one mean free path λ, which isn't calculated. Correlations that make electrons heavier are left out."], "caution": "Some of these results are doubtful; see the notes after them.", "values": {"plasma_frequency_eV": 3.35, "rms_fermi_velocity_1e5_m_per_s": 4.13, "resistivity_times_mean_free_path_1e-16_ohm_m2": 20.0, "lowest_plasma_frequency_eV": 2.96, "highest_plasma_frequency_eV": 3.82, "resistivity_times_mean_free_path_along_best_axis_1e-16_ohm_m2": 15.9, "resistivity_times_mean_free_path_along_worst_axis_1e-16_ohm_m2": 25.5}, "structure": {"cell": {"a": 15.297, "b": 4.07, "c": 6.514, "beta": 109.54}, "sites": [["Sc", "2a", 0, 0, 0], ["Pd", "4i", 0.0818, 0, 0.4507], ["Pd", "4i", 0.1726, 0, 0.9272], ["Pd", "4i", 0.3657, 0, 0.8085], ["Pd", "4i", 0.4626, 0, 0.2606], ["Bi", "4i", 0.2971, 0, 0.3397]], "relaxed_in": "r²SCAN", "starting_structure": "a calculated one from the Alexandria database"}, "ground_state": {"method": "r²SCAN", "program": "dft", "energy_above_hull_meV_per_atom": 40, "magnetic_order": "none"}, "notes_on_the_results": {"notes": ["The plasma frequency is 3.82 eV at 21° from [101], 3.21 along b and 2.96 at 24° from [10−1], with a root mean square of 3.35. On their own k-mesh, these sums have 0.44 states per eV and atom at the Fermi level.", "The resistivity times λ is 15.9 × 10⁻¹⁶ Ω m² at 19° from the normal to the bc plane, 20.9 along b and 25.5 at 19° from c, with a harmonic mean of 20.0.", "A check of the slopes at some points suggests that the interpolation makes the plasma frequency about 4% too low."]}, "run_times": {"this_property": ["r²SCAN single point with band energies, 18 runs (11 atoms, 240 k-points): from 16 s (bands at 121 k-points) to 66 s (bands at 320 k-points) on 16 vCPUs (Intel Xeon), summing to 12 min.", "BoltzTraP2, band interpolation and Boltzmann transport, 4 runs (11 atoms, 5 bands): from 4 s (121 irreducible k-points) to 35 s (2,577 irreducible k-points) on 4 vCPUs (AMD EPYC), summing to 51 s.", "BoltzTraP2, band interpolation and Boltzmann transport (11 atoms, 5 bands, 7,192 irreducible k-points): 2.5 min on 32 vCPUs (AMD EPYC).", "Together these used 4.7 vCPU-hours."]}}